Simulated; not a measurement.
{"formula": "Bi2Se2S", "space_group": "R3m", "property": "phonon spectrum", "method": {"name": "harmonic phonons by finite displacements in r²SCAN+rVV10", "program": "The DFT code for the forces and phonopy 4.13 for the interpolation, with our own scripts for the force constants and sums", "known_error": "In our tests of r²SCAN on insulators without moments, the highest optical frequency at Γ, without any longitudinal shift, was typically 1.3% from the measured one (91 crystals) and the entropy at 298 K 1.2% (62), with nine in ten within about 6 and 4%, but one soft polar mode was 30% too low."}, "notes": ["The force constants are from frozen waves at 4 distinct wavevectors, on a superlattice that is at least 8 Å across.", "The LO–TO splitting is from Born charges and ε∞ found by perturbation theory with r²SCAN.", "The optical frequencies at Γ are without the shift of the longitudinal modes.", "The sums over the modes are given whether or not the crystal survives to each temperature, and leave out anharmonicity and thermal expansion.", "An instability between the calculated wavevectors could be missed, as could a weak one to a uniform strain.", "The Debye temperature is that of a Debye spectrum with the same mean frequency, and can lie far from the usual one, which rests on the sound waves.", "The dispersion's lines are in the reciprocal axes of the conventional cell, and run from Γ up to the wave that doubles the primitive cell. A point with * is interpolated, which is least sure for the lowest branches, and can make a real mode imaginary. At ζ = 0 the longitudinal modes have their shift for that direction. On a superlattice under 10 Å across, a low mode with * can be off by half or more, as one was in our test of HfVGe.", "Wavevectors q are in the reciprocal axes of the conventional cell.", "The vibrations are calculated without spin–orbit coupling, which can shift them with such heavy atoms.", "The remaining notes are on the crystal's structure and ground state.", "The ground state's two gaps alone don't show whether spin–orbit coupling has inverted the bands.", "Without spin–orbit coupling, the gap in r²SCAN+rVV10 of a compound of Pb, Bi or Po can be far wider than the real one, as it is in PbTe and Bi₂Te₃.", "With spin–orbit coupling a gap in r²SCAN+rVV10 is usually too narrow, unless the bands are inverted, so it needn't be nearer the real one than the gap without."], "caution": "Some of these results are doubtful; see the notes after them.", "structure": {"cell": {"a": 4.104, "c": 28.899}, "sites": [["Bi", "3a", 0, 0, 0], ["Bi", "3a", 0, 0, 0.1981], ["Se", "3a", 0, 0, 0.3876], ["Se", "3a", 0, 0, 0.5985], ["S", "3a", 0, 0, 0.8168]], "relaxed_in": "r²SCAN+rVV10", "starting_structure": "a calculated one from the Open Quantum Materials Database"}, "values": {"has_imaginary_modes": false, "highest_frequency_cm-1": 246, "optical_frequencies_at_gamma_cm-1": [41, 41, 78, 79, 79, 138, 138, 154, 182, 194, 194, 242], "highest_longitudinal_frequency_at_gamma_cm-1": 246, "frequencies_at_zone_boundary_cm-1": {"q = (0, 0, 3/2)": [16, 16, 26, 40, 40, 72, 89, 89, 137, 137, 167, 187, 194, 194, 246], "q = (1/2, 0, 1/2)": [41, 47, 57, 57, 74, 88, 95, 105, 129, 132, 144, 166, 178, 201, 228], "q = (0, 1/2, 1)": [41, 47, 56, 57, 75, 94, 94, 102, 128, 130, 146, 167, 178, 201, 228]}, "dispersion_cm-1": {"(ζ, 0, 0)": {"ζ = 0": [0, 0, 0, 41, 41, 78, 79, 132, 138, 153, 154, 182, 194, 232, 242], "ζ = 3/8*": [42, 47, 54, 55, 74, 95, 99, 112, 128, 129, 147, 168, 177, 206, 230], "ζ = 3/4*": [41, 45, 47, 53, 68, 84, 106, 127, 129, 136, 153, 171, 180, 220, 235], "ζ = 9/8*": [26, 31, 41, 42, 54, 71, 93, 133, 134, 141, 155, 179, 190, 225, 238], "ζ = 3/2": [41, 47, 56, 57, 75, 94, 94, 102, 128, 130, 146, 167, 178, 201, 228]}, "(ζ, ζ, 0)": {"ζ = 0": [0, 0, 0, 41, 41, 78, 79, 132, 138, 153, 154, 182, 194, 232, 242], "ζ = 1/6*": [40, 49, 50, 56, 70, 85, 108, 123, 129, 133, 153, 167, 178, 220, 228], "ζ = 1/4*": [44, 50, 58, 59, 76, 93, 110, 118, 124, 132, 140, 159, 176, 204, 217], "ζ = 1/3*": [43, 50, 60, 63, 80, 96, 116, 117, 122, 132, 133, 155, 185, 187, 213], "ζ = 1/2": [41, 47, 56, 57, 75, 94, 94, 102, 128, 130, 146, 167, 178, 201, 228]}, "(0, 0, ζ)": {"ζ = 0": [0, 0, 0, 41, 41, 78, 79, 79, 138, 138, 166, 187, 194, 194, 246], "ζ = 3/8*": [7, 7, 9, 41, 41, 77, 81, 81, 138, 138, 167, 187, 194, 194, 246], "ζ = 3/4*": [12, 12, 18, 40, 40, 75, 84, 84, 138, 138, 167, 187, 194, 194, 246], "ζ = 9/8*": [15, 15, 24, 40, 40, 73, 87, 87, 137, 137, 167, 187, 194, 194, 246], "ζ = 3/2": [16, 16, 26, 40, 40, 72, 89, 89, 137, 137, 167, 187, 194, 194, 246]}}, "density_of_states": {"bin_width_cm-1": 20, "percent_of_modes": [0, 3, 23, 8, 7, 9, 16, 7, 10, 3, 5, 7, 0]}, "mean_frequency_cm-1": 118, "mean_frequency_by_element_cm-1": {"Bi": 74, "Se": 124, "S": 193}, "debye_temperature_of_the_mean_frequency_K": 226, "widest_gap_cm-1": 0, "zero_point_energy_meV_per_atom": 21.9, "vibrational_free_energy_meV_per_atom": {"50 K": 20, "100 K": 14, "200 K": -14, "298 K": -53, "600 K": -218, "1000 K": -496}, "vibrational_entropy_J_per_K_mol_atoms": {"50 K": 7.7, "100 K": 18.6, "200 K": 33.6, "298 K": 43.1, "600 K": 60.2, "1000 K": 72.9}, "isochoric_heat_capacity_J_per_K_mol_atoms": {"50 K": 11.8, "100 K": 19.3, "200 K": 23.2, "298 K": 24.1, "600 K": 24.7, "1000 K": 24.9}, "isochoric_specific_heat_at_298_K_J_per_g_K": 0.198, "mean_on_site_force_constant_N_per_m": {"Bi": 90, "Se": 76, "S": 74}, "rms_displacement_along_one_axis_at_298_K_Å": {"Bi": 0.114, "Se": 0.106, "S": 0.111}, "rms_displacement_along_one_axis_at_0_K_Å": {"Bi": 0.037, "Se": 0.044, "S": 0.056}, "rms_displacement_by_axis_at_298_K_Å": {"Bi": {"c": 0.136, "perpendicular to c": 0.101}, "Se": {"c": 0.122, "perpendicular to c": 0.097}, "S": {"c": 0.129, "perpendicular to c": 0.101}}}, "ground_state": {"method": "r²SCAN+rVV10", "program": "dft", "energy_above_hull_meV_per_atom": 23, "magnetic_order": "none"}, "notes_on_the_results": {"notes": ["The zone's boundary is listed only where a wave doubles the cell. The softest mode there has 77% of its kinetic energy on Bi and 20% on Se, and moves the atoms mostly perpendicular to c. Bi moves furthest.", "The spectrum has no gap wider than 6 cm⁻¹.", "The displacements are rough, since they rest on long waves that slide layers, chains or molecules past one another.", "The remaining notes are on the crystal's structure and ground state.", "The crystal lies 23 meV per atom above another structure of this formula, one built by analogy with a form of Bi₂Te₂S, in space group R-3m."]}, "run_times": {"this_property": ["r²SCAN+rVV10 single point (5 atoms, 400 k-points): 21 s on 4 vCPUs (AMD EPYC).", "r²SCAN+rVV10 single point, 35 runs: from 11 s (5 atoms, 400 k-points) to 33 s (10 atoms, 200 k-points) on 16 vCPUs (AMD EPYC), summing to 13 min.", "r²SCAN DFPT permittivity and Born charges with their ground state (5 atoms, 200 k-points, 675-point k-mesh for the density and further k-points of its own for the field's response): 57 s on 16 vCPUs (AMD EPYC).", "phonopy, phonon spectrum and thermal properties from given force constants (5 atoms): 2 s on 4 vCPUs (Intel Xeon).", "phonopy, phonon density of states from given force constants (5 atoms): 1 s on 4 vCPUs (Intel Xeon).", "phonopy, phonon dispersion from given force constants (5 atoms): 1 s on 4 vCPUs (Intel Xeon).", "Together these used 3.8 vCPU-hours."]}}